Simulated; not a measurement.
{"fragment": "Al(CH3)2ClF", "formula": "AlC2H6ClF", "face": "RhAl(110)", "about": "Part of a network of reactions for the thermal atomic layer deposition of RhAl on itself. The slab was cut from the crystal at rev-vdW-DF2's lattice (a = 2.990 Å), and is 6.4 Å thick, with its lowest 50% of atoms held and Al and Rh outermost. In rev-vdW-DF2 it had the lowest surface energy of 8 endings of 5 low-index faces that aren't polar, each in its smallest cell, at chemical potentials midway between those of the film's equilibria with its two neighbouring solids. In rev-vdW-DF2's tests of this slab with Cl, CO and an adatom, a finer k-mesh than the energies' moved an energy of adsorption by up to 0.04 eV (2.3%), a wider cell (where the site was the same) by 0.009 eV (0.5%), and more held layers by 0.06 eV (3.7%), where the percentages are of those energies' mean size.", "method": "Plane-wave PAW DFT. rev-vdW-DF2 made the structures and vibrations, from starts that learned potentials proposed, and r²SCAN+rVV10, optB88-vdW and RPBE are single points on those structures. optB88-vdW is close kin to rev-vdW-DF2, so their agreement shows little, and RPBE has no dispersion, so it binds large fragments too weakly. A star marks what is adsorbed. Each fragment is alone in its cell on a clean face, where a film that grows is crowded and rough. Energies are electronic, with no zero-point energy unless they say so. The slab is Al32Rh32, with its lowest 32 atoms held, in a cell of 1.01 nm² by 25 Å, with a dipole correction. Its k-mesh is 2×2 shifted for structures and 3×3 for energies, which are extrapolated from a Gaussian smearing of 0.2 eV. Each energy had a search for lower electronic states. rev-vdW-DF2's also tested for a magnet, and the other methods have spin only where it found one. Free molecules and solids were relaxed in rev-vdW-DF2 too, in cells and meshes of their own, and each method has one cutoff for them and the slab. Atoms count as bonded within 1.22 times the sum of their covalent radii plus 0.1 Å, and hollows of different stacking aren't told apart. Wavenumbers are with the slab held still, so by the reduced mass the stretch of a bond to one of its atoms is too low, by up to about half where that atom is much the lighter.", "search": "The learned potential PET-MAD relaxed 112 starts, which were made by docking it at random sites. It then tried 96 changes to the lowest. Another learned potential relaxed 144 more starts. DFT relaxed 5 of the proposed structures.", "known_errors": ["Against 9 binding energies of H, O and small molecules on Ru, Rh and Ir, derived from measurements, the mean absolute error was 0.33 eV (29% of the mean size) in rev-vdW-DF2, 0.49 (43%) in r²SCAN+rVV10, 0.33 (29%) in optB88-vdW and 0.29 (25%) in RPBE. In rev-vdW-DF2, all of them were too strong. RPBE's error is mostly that of NH₃ and two alkanes, which it binds too weakly or not at all. In rev-vdW-DF2, 7 differences between them of over 0.2 eV (0.61 on average) were 25% off, and 100% had the right sign. So rev-vdW-DF2 missed our pass mark (0.2 eV and 25%, with differences under 50% off and 85% right in sign). Trends between faces are barely tested. No measured case had a halogen, a precursor or a large ligand, or was on Mo or a compound.", "In all 26 whole reactions that were checked against tabulated enthalpies (of metal halides, carbonyls and RuO₄), all four methods put the way from the gaseous precursor to the film too far uphill, by a mean 1.6 to 1.9 eV a molecule (47% to 57% of the mean size). Their spread doesn't show this error, and how it's shared among the steps is unknown.", "A random 75 early fragments were searched again, about three times as hard and from another seed. In rev-vdW-DF2 that found a state over 0.1 eV lower (3% of a mean formation energy) in 6 of them, by at most 0.8 eV. The larger ones among them had had about 50 to 65 starts on PET-MAD, where later ones have 112."], "first_starts_that_became_something_else_on_PET-MAD": {"Al(CH3)2F* + Cl*": 49, "Al(CH3)ClF* + CH3*": 6, "Al(CH3)2Cl* + F*": 4, "Al(CH3)2* + Cl* + F*": 1}, "formation_energy_eV": {"reaction": "Al(solid) + 2 CH4(g) + HCl(g) + HF(g) → Al(CH3)2ClF* + 2 H2(g)", "rev-vdW-DF2": -2.69, "r²SCAN+rVV10": -2.96, "optB88-vdW": -3.09, "RPBE": -1.34, "range": "1.75 eV, 69% of their mean size (0.40 eV without RPBE)", "signs": "agree"}, "in_rev-vdW-DF2": {"bonded": "Cl to 1 Rh; F to 1 Al", "bonds_to_the_slab_Å": {"Cl10–Rh(s)": [2.54], "F11–Al(s)": [1.87]}, "own_bonds_Å": {"Al1–C2": 1.96, "Al1–C6": 1.95, "Al1–Cl10": 2.28, "Al1–F11": 1.81}, "bader_charge_e": -0.77, "bader_charges_e": {"Al1": 2.36, "C2": -0.69, "C6": -0.72, "Cl10": -0.72, "F11": -0.95}, "work_function_eV": {"clean": 5.05, "with_it": 4.97}, "d_band_centre_of_the_bonded_atoms_when_clean_eV": -1.61, "largest_move_of_a_slab_atom_Å": 0.19, "poses_and_their_eV_above_it_on_the_structures_mesh": [["Cl to 1 Rh; F to 1 Al", 0.0], ["Cl to 1 Rh; F to 1 Al", 0.07], ["Al to 1 Al and 1 Rh; C to 1 Al and 1 Rh; H to 1 Al; Cl to 1 Rh; F to 1 Al", 0.2]], "structure_Å": "Al1 0.00 0.00 3.32; C2 -1.80 -0.72 3.02; H3 -2.00 -0.76 1.90; H4 -2.62 -0.10 3.42; H5 -1.94 -1.75 3.37; C6 0.98 0.01 5.00; H7 1.08 -1.01 5.42; H8 2.00 0.41 4.87; H9 0.48 0.63 5.77; Cl10 0.08 2.08 2.40; F11 1.02 -0.80 2.05; Rh(s) 0.12 1.74 -0.11; Al(s) 1.01 -0.74 0.18"}, "run_times": ["a search for a fragment's poses with the learned potential PET-MAD (75 atoms): 691 s on 16 vCPUs (Intel Xeon).", "relaxations with a learned potential, and not DFT (75 atoms): 75 s on one shared H100.", "rev-vdW-DF2 relaxation of a slab, 6 runs (64 to 75 atoms): 21 to 1,232 s each on 16 vCPUs (AMD EPYC, Intel Xeon).", "rev-vdW-DF2 single point on a slab, with a search for lower electronic states, 3 runs (64 to 75 atoms): 12 to 378 s each on 16 vCPUs (AMD EPYC, Intel Xeon).", "r²SCAN+rVV10 single point on a slab, with a search for lower electronic states, 2 runs (64 to 75 atoms): 72 to 117 s each on 16 vCPUs (AMD EPYC).", "optB88-vdW single point on a slab, with a search for lower electronic states, 2 runs (64 to 75 atoms): 21 to 134 s each on 16 vCPUs (AMD EPYC, Intel Xeon).", "RPBE single point on a slab, with a search for lower electronic states, 2 runs (64 to 75 atoms): 18 to 36 s each on 16 vCPUs (AMD EPYC).", "rev-vdW-DF2 force constants of an adsorbate by finite differences in the DFT code, 2 runs (75 atoms): 312 to 763 s each on 16 vCPUs (AMD EPYC, Intel Xeon)."]}